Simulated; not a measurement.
{"formula": "Tb3GaO6", "space_group": "Cmc2_1", "property": "surface energy and band edges", "of": {"face": "(1 1 0)", "termination": "O, with Tb at 0.34 Å beneath it as cut"}, "method": {"name": "r²SCAN on a slab, with HSE06 for the band edges that are marked so", "program": "our DFT code", "known_error": "In our tests on ten faces, ionisation energies were on average 0.4 eV off in HSE06 and 0.8 in r²SCAN, and up to 1.1 and 1.7 too low (MgO), and seven faces' affinities 0.3 and 0.4 eV off on average, and up to 0.9 and 1.2; the surface energy is untested."}, "notes": ["The band edges are the crystal's own, and leave out the face's states in the gap.", "The cut breaks 20.7 Tb–O (2.36 to 2.58 Å) bonds per nm², for the two new faces together.", "The band edges leave out the 4f levels of Tb, which may really lie in the gap and set the ionisation energy or the affinity.", "The slab is bare and stoichiometric. A learned potential (PET-OMat) chose its cut and starting positions, from which r²SCAN relaxed it, with its middle held. A reconstruction may have been missed.", "The remaining notes are on the crystal's structure and ground state.", "Tb is calculated as trivalent, with its 4f electrons held in the core, so their moment and levels are left out. Its PAW file is pslibrary's, regenerated with an added f projector that was set by agreement with VASP.", "Tb's filled 4f level can really lie above the anions' bands, and narrow the gap greatly.", "The gap in r²SCAN is usually too narrow, unless a real 4f level lies inside it."], "values": {"surface_energy_J_per_m2": 1.14, "ionisation_energy_eV": 5.55, "electron_affinity_eV": 1.24, "ionisation_energy_hse06_eV": 6.19, "electron_affinity_hse06_eV": 0.87, "gap_at_face_eV": 3.93, "empty_surface_states_below_conduction_bottom_eV": 0.38, "tensile_surface_stress_averaged_over_directions_N_per_m": 0.1, "outer_atoms_move_out_from_slab_middle_A": {"O": -0.22}}, "structure": {"cell": {"a": 8.885, "b": 11.135, "c": 5.429}, "sites": [["Tb", "4a", 0, 0.1026, 0], ["Tb", "8b", 0.1929, 0.3946, 0.0473], ["Ga", "4a", 0, 0.3071, 0.5786], ["O", "4a", 0, 0.2841, 0.2439], ["O", "4a", 0, 0.4606, 0.7187], ["O", "8b", 0.1573, 0.237, 0.7549], ["O", "8b", 0.1601, 0.0158, 0.2747]], "relaxed_in": "r²SCAN", "starting_structure": "a measured one from the Crystallography Open Database", "slab": {"atoms": 60, "thickness_A": 20.8, "surface_cell": {"a": 5.43, "b": 7.12, "gamma": 90.0}}}, "ground_state": {"method": "r²SCAN", "program": "our DFT code", "energy_above_hull_meV_per_atom": 0, "magnetic_order_without_4f_moments": "none"}, "run_times": {"this_property": ["The learned potential PET-OMat, first guess at the structure, which DFT may not use (20 atoms): 9 s on 4 vCPUs (Intel Xeon).", "The learned potential PET-OMat, screening and relaxations of candidate slabs, 4 runs (at most 128 atoms): from 80 s (1 face) to 8.0 min (13 faces) on 16 vCPUs, summing to 17 min.", "Our DFT code, r²SCAN relaxation in a fixed cell (40 atoms, 9 k-points, cell with vacuum, 5 steps): 52 s on 4 vCPUs (Intel Xeon 6975P-C).", "Our DFT code, r²SCAN relaxation in a fixed cell, 7 runs (cell with vacuum): from 18 s (40 atoms, 6 k-points, 6 steps) to 18 min (200 atoms, 15 k-points, 6 steps) on 16 vCPUs, summing to 32 min.", "Our DFT code, r²SCAN single point, 9 runs: from 13 s (20 atoms, 60 k-points) to 69 s (40 atoms, 12 k-points, cell with vacuum) on 4 vCPUs, summing to 4.5 min.", "Our DFT code, r²SCAN single point, 14 runs: from 14 s (40 atoms, 36 k-points) to 16 min (200 atoms, 28 k-points, cell with vacuum) on 16 vCPUs (AMD EPYC), summing to 61 min.", "Our DFT code, r²SCAN single point with band energies, 3 runs (cell with vacuum): from 54 s (60 atoms, 12 k-points, bands at 22 k-points) to 20 min (200 atoms, 28 k-points, bands at 17 k-points) on 16 vCPUs (AMD EPYC), summing to 22 min.", "Our DFT code, r²SCAN single point with band energies (20 atoms, 36 k-points, bands at 1 k-point): 14 s on 4 vCPUs (AMD EPYC).", "Our DFT code, HSE06 single point with band energies (20 atoms, 36 k-points, bands at 1 k-point): 1.7 min on 16 vCPUs (AMD EPYC).", "Our DFT code, HSE06 single point, 2 runs (40 atoms, 6 k-points, cell with vacuum): 9.1 to 9.2 min each on 16 vCPUs.", "Our DFT code, HSE06 single point (120 atoms, 6 k-points, cell with vacuum): 4.5 h on 32 vCPUs (Intel Xeon).", "Together these used 185 vCPU-hours.", "These runs were for 6 cuts of its faces together."]}}